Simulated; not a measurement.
{"formula": "Na3WO4Cl", "space_group": "P4/nmm", "property": "infrared spectrum", "method": {"name": "r²SCAN, from the harmonic vibrations at Γ and the Born charges", "program": "dft", "known_error": "In our tests of r²SCAN on 200 measured infrared and Raman lines of 41 crystals, half of the frequencies were within 1.6% and nine in ten within 7%, soft ones worst, but no intensity was compared with a measurement."}, "notes": ["By symmetry, the optical modes are 4A1g + 3B1g + B2g + 6Eg, seen in Raman spectra alone; 6A2u + 8Eu, seen in infrared spectra alone; and 2A1u + A2g + 3B1u + 3B2u, seen in neither.", "Only a few kinds of bond are examined in naming a mode's motion, so it may also stretch others.", "The lines are at their harmonic, transverse frequencies. Stability away from Γ wasn't calculated. Intensities are areas, averaged over directions and for a mole of the formula as it's written. A relative one has the largest as 100, and is null where symmetry forbids the line. Brackets give the direction of the field that is absorbed. Only the main shares of the kinetic energy are given.", "The values leave out spin–orbit coupling.", "The remaining notes are on the crystal's structure and ground state.", "In a wide-gap oxide of Ti, V, Nb, Ta, Mo or W, the gap in r²SCAN is typically 0 to 15% below the measured edge of absorption, by our tests."], "values": {"infrared_active_lines": 14, "strongest_line_cm-1": 841, "its_intensity_km_per_mol": 1253, "total_intensity_km_per_mol": 2765, "highest_polar_longitudinal_frequency_cm-1": 911, "lines": [{"frequency_cm-1": 70, "symmetry": "B1g", "relative_intensity": null, "raman_active": true, "kinetic_energy": "W 75%, O 25%", "motion": "shifts WO₄ groups"}, {"frequency_cm-1": 78, "symmetry": "Eg", "relative_intensity": null, "raman_active": true, "kinetic_energy": "W 71%, O 19%", "motion": "shifts WO₄ groups"}, {"frequency_cm-1": 89, "symmetry": "A2g", "relative_intensity": null, "raman_active": false, "kinetic_energy": "O 100%", "motion": "turns WO₄ groups"}, {"frequency_cm-1": 102, "symmetry": "Eu (⊥ c)", "relative_intensity": 0, "raman_active": false, "kinetic_energy": "Cl 53%, Na 30%"}, {"frequency_cm-1": 116, "symmetry": "A1u", "relative_intensity": null, "raman_active": false, "kinetic_energy": "Na 99%"}, {"frequency_cm-1": 121, "symmetry": "Eg", "relative_intensity": null, "raman_active": true, "kinetic_energy": "O 55%, Cl 30%, Na 15%"}, {"frequency_cm-1": 128, "symmetry": "A1g", "relative_intensity": null, "raman_active": true, "kinetic_energy": "Cl 58%, Na 42%"}, {"frequency_cm-1": 130, "symmetry": "Eu (⊥ c)", "relative_intensity": 0, "raman_active": false, "kinetic_energy": "Na 62%, O 27%"}, {"frequency_cm-1": 133, "symmetry": "A2u (∥ c)", "relative_intensity": 2, "raman_active": false, "kinetic_energy": "Cl 38%, Na 37%, W 21%"}, {"frequency_cm-1": 141, "symmetry": "B1u", "relative_intensity": null, "raman_active": false, "kinetic_energy": "Na 100%"}, {"frequency_cm-1": 144, "symmetry": "Eu (⊥ c)", "relative_intensity": 12, "raman_active": false, "kinetic_energy": "Na 93%"}, {"frequency_cm-1": 145, "symmetry": "Eg", "relative_intensity": null, "raman_active": true, "kinetic_energy": "Cl 64%, O 21%"}, {"frequency_cm-1": 152, "symmetry": "B1u", "relative_intensity": null, "raman_active": false, "kinetic_energy": "O 67%, Na 33%", "motion": "turns WO₄ groups"}, {"frequency_cm-1": 165, "symmetry": "A2u (∥ c)", "relative_intensity": 13, "raman_active": false, "kinetic_energy": "Na 85%"}, {"frequency_cm-1": 168, "symmetry": "Eu (⊥ c)", "relative_intensity": 5, "raman_active": false, "kinetic_energy": "Na 49%, O 47%"}, {"frequency_cm-1": 184, "symmetry": "B1u", "relative_intensity": null, "raman_active": false, "kinetic_energy": "Na 67%, O 33%"}, {"frequency_cm-1": 195, "symmetry": "B2u", "relative_intensity": null, "raman_active": false, "kinetic_energy": "Na 99%"}, {"frequency_cm-1": 202, "symmetry": "Eu (⊥ c)", "relative_intensity": 12, "raman_active": false, "kinetic_energy": "Na 69%, Cl 23%"}, {"frequency_cm-1": 215, "symmetry": "A2u (∥ c)", "relative_intensity": 0, "raman_active": false, "kinetic_energy": "Na 94%"}, {"frequency_cm-1": 243, "symmetry": "Eu (⊥ c)", "relative_intensity": 3, "raman_active": false, "kinetic_energy": "Na 76%, O 19%"}, {"frequency_cm-1": 244, "symmetry": "Eg", "relative_intensity": null, "raman_active": true, "kinetic_energy": "Na 72%, O 26%"}, {"frequency_cm-1": 284, "symmetry": "A1g", "relative_intensity": null, "raman_active": true, "kinetic_energy": "Na 58%, Cl 42%"}, {"frequency_cm-1": 289, "symmetry": "A2u (∥ c)", "relative_intensity": 5, "raman_active": false, "kinetic_energy": "Na 61%, Cl 39%"}, {"frequency_cm-1": 308, "symmetry": "Eu (⊥ c)", "relative_intensity": 14, "raman_active": false, "kinetic_energy": "O 88%", "motion": "bends WO₄ groups"}, {"frequency_cm-1": 312, "symmetry": "Eg", "relative_intensity": null, "raman_active": true, "kinetic_energy": "O 91%", "motion": "bends WO₄ groups"}, {"frequency_cm-1": 314, "symmetry": "A1u", "relative_intensity": null, "raman_active": false, "kinetic_energy": "O 99%", "motion": "bends WO₄ groups"}, {"frequency_cm-1": 333, "symmetry": "B1g", "relative_intensity": null, "raman_active": true, "kinetic_energy": "O 87%", "motion": "bends WO₄ groups"}, {"frequency_cm-1": 349, "symmetry": "B2g", "relative_intensity": null, "raman_active": true, "kinetic_energy": "O 100%", "motion": "bends WO₄ groups"}, {"frequency_cm-1": 356, "symmetry": "A2u (∥ c)", "relative_intensity": 8, "raman_active": false, "kinetic_energy": "O 83%", "motion": "bends WO₄ groups"}, {"frequency_cm-1": 358, "symmetry": "B2u", "relative_intensity": null, "raman_active": false, "kinetic_energy": "O 99%", "motion": "bends WO₄ groups"}, {"frequency_cm-1": 368, "symmetry": "A1g", "relative_intensity": null, "raman_active": true, "kinetic_energy": "O 99%", "motion": "bends WO₄ groups"}, {"frequency_cm-1": 816, "symmetry": "B1g", "relative_intensity": null, "raman_active": true, "kinetic_energy": "O 88%", "motion": "stretches W–O antisymmetrically"}, {"frequency_cm-1": 841, "symmetry": "Eu (⊥ c)", "relative_intensity": 100, "raman_active": false, "kinetic_energy": "O 89%", "motion": "stretches W–O antisymmetrically"}, {"frequency_cm-1": 848, "symmetry": "Eg", "relative_intensity": null, "raman_active": true, "kinetic_energy": "O 89%", "motion": "stretches W–O antisymmetrically"}, {"frequency_cm-1": 864, "symmetry": "A2u (∥ c)", "relative_intensity": 46, "raman_active": false, "kinetic_energy": "O 89%", "motion": "stretches W–O antisymmetrically"}, {"frequency_cm-1": 943, "symmetry": "B2u", "relative_intensity": null, "raman_active": false, "kinetic_energy": "O 100%", "motion": "stretches W–O symmetrically"}, {"frequency_cm-1": 945, "symmetry": "A1g", "relative_intensity": null, "raman_active": true, "kinetic_energy": "O 100%", "motion": "stretches W–O symmetrically"}]}, "structure": {"origin_choice": 2, "cell": {"a": 7.466, "c": 5.31}, "sites": [["Na", "2c", 0.25, 0.25, 0.3536], ["Na", "4d", 0, 0, 0], ["W", "2b", 0.75, 0.25, 0.5], ["O", "8i", 0.25, 0.5593, 0.298], ["Cl", "2c", 0.25, 0.25, 0.8386]], "relaxed_in": "r²SCAN", "starting_structure": "a measured one from the Crystallography Open Database"}, "ground_state": {"method": "r²SCAN", "program": "dft", "energy_above_hull_meV_per_atom": 3, "magnetic_order": "none"}, "notes_on_the_results": {"notes": ["The Born charges, as means over directions and each element's atoms, are 1.15 for Na, 3.27 for W, −1.42 for O and −1.05 for Cl. A line's dipole needn't follow from the mean Born charges, since their principal values run from −2.61 to −0.82 for O."]}, "run_times": {"this_property": ["r²SCAN DFPT Γ-point phonons, permittivity and Born charges with their ground state (18 atoms, 45 k-points, further k-points of its own for the field's response): 42 s on 16 vCPUs (AMD EPYC)."]}}